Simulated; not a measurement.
{"formula": "SrCN2", "space_group": "Pnma", "property": "point defect", "of": {"defect": "O on N's site", "site": ["N", "4c", 0.4234, 0.25, 0.3151]}, "method": {"name": "DD-RSH-CAM supercell at one k-point, with the atoms held where r²SCAN left them after a search in PBEsol, and corrected for its size", "program": "VASP 6.6.1, with our DFT code for the band gap and the permittivities, and pydefect 0.10.1 for the correction", "known_error": "Seventeen donors' levels were 0.19 eV from measured ones on average, but the six deeper than 0.1 eV were 0.4 off and the worst 1.7."}, "notes": ["Charges from +1 to −1 were calculated, in a supercell of 64 atoms whose images lie 9.6 Å apart. There, at one mean-value k-point, away from Γ, VASP relaxed eleven defect structures with PBEsol, and then, with r²SCAN, the best at each charge that the defect held. A relaxation stops, often at its first step in the second functional, once it is predicted to gain under 4 meV more in the first or 8 meV in the second, and that gain is counted. One that runs out of steps may have up to 50 meV left. The size correction (after Kumagai and Oba) uses a static permittivity of 6.3 to 8.7 by axis. Of two sites it is on the one that is lowest at a charge of +1, by 0.04 eV in PBEsol. Its other charges were started only there, and on another site its levels may differ.", "Only the nearest neighbours are listed, so longer bonds may be left out.", "The remaining notes are on the crystal's structure and ground state.", "The gap in r²SCAN is typically 20 to 30% too narrow, by our tests."], "caution": "Some of these results are doubtful; see the notes after them.", "structure": {"cell": {"a": 12.448, "b": 3.966, "c": 5.401}, "sites": [["Sr", "4c", 0.1308, 0.25, 0.1131], ["C", "4c", 0.377, 0.25, 0.1143], ["N", "4c", 0.3274, 0.25, 0.9168], ["N", "4c", 0.4234, 0.25, 0.3151]], "relaxed_in": "r²SCAN", "starting_structure": "a calculated one from the Materials Project"}, "values": {"host_band_gap_eV": 6.4, "stable_charges": [1, 0, -1], "transition_levels": [{"charges": "+1/0", "above_valence_band_eV": 4.36, "below_conduction_band_eV": 2.03}, {"charges": "0/-1", "above_valence_band_eV": 4.59, "below_conduction_band_eV": 1.8}]}, "ground_state": {"method": "r²SCAN", "program": "our DFT code", "energy_above_hull_meV_per_atom": 0, "magnetic_order": "none"}, "notes_on_the_results": {"notes": ["VASP then ran DD-RSH-CAM on three of the defect's structures and on the perfect cell, with the atoms held. Those are the states that were stable in r²SCAN or might become so, and the hybrid hasn't tested any other charge. The valence-band top is the perfect cell's highest level, moved by r²SCAN's step from its k-point to the true top, and the gap of 6.4 eV is DD-RSH-CAM's by our DFT code. DD-RSH-CAM's share of exact exchange falls from 100% at short range to 33% at long range, which is the inverse of the crystal's electronic permittivity, and is half way between at 0.4 Å.", "As the Fermi level rises through the gap, the defect's charge goes from +1 to 0, then −1. (+1/0) lies 4.36 eV above the valence-band top and 2.03 eV below the conduction-band bottom. (0/−1) lies 4.59 eV above the valence-band top and 1.80 eV below the conduction-band bottom.", "Counting from the valence-band top, the study from r²SCAN's energies, in HSE06's gap of 4.8 eV, has (+1/0) at 3.10 eV; (0/−1) at 3.30 eV. That puts (+1/0) 1.74 eV and (0/−1) 1.54 eV below HSE06's conduction-band bottom.", "At a charge of +1, it has 1 C at 1.22 Å, where N had 1 C at 1.23 Å. At a charge of 0, with one unpaired electron and 94% of the atoms' spin on one C, one N and one O, it has 1 C at 1.31 Å, where N had 1 C at 1.23 Å. At a charge of −1, it has 1 C at 1.41 Å, where N had 1 C at 1.23 Å.", "At a charge of +1, DD-RSH-CAM leaves a force of 1.3 eV/Å, net of any in the perfect cell, on an atom, so that state might gain up to some tenths of an eV by relaxing.", "The charge 0 is stable by only 0.11 eV, which is within this method's error, so it may not be stable at all."]}, "run_times": {"this_property": ["Our DFT code, r²SCAN DFPT permittivity and Born charges with their ground state (16 atoms, 40 k-points, further k-points of its own for the field's response): 11 s on 16 vCPUs (AMD EPYC).", "Our DFT code, RPA@r²SCAN dielectric matrix at one q-point with its ground state (16 atoms, 4 k-points, 1,112 empty bands, 150 eV screening cutoff): 50 s on 16 vCPUs (Intel Xeon).", "Our DFT code, DD-RSH-CAM single point (16 atoms, 30 k-points): 90 s on 16 vCPUs (Intel Xeon).", "Our DFT code, DD-RSH-CAM's screened stand-in single point with band energies (16 atoms, 30 k-points, bands at 4 k-points): 71 s on 16 vCPUs (Intel Xeon).", "Our DFT code, r²SCAN single point (16 atoms, 40 k-points): 4 s on 4 vCPUs (Intel Xeon 6975P-C).", "Our DFT code, HSE06 single point with band energies (16 atoms, 30 k-points, bands at 4 k-points): 36 s on 16 vCPUs (AMD EPYC).", "Our DFT code, r²SCAN single point with band energies (16 atoms, 72 k-points, bands at 4 k-points): 8 s on 4 vCPUs (AMD EPYC 9R45).", "Our DFT code, r²SCAN DFPT Γ-point phonons, permittivity and Born charges with their ground state (16 atoms, 40 k-points, further k-points of its own for the field's response): 26 s on 16 vCPUs (AMD EPYC).", "pydefect, finite-size charge corrections, 12 runs: 2 to 3 s each on 4 vCPUs (AMD EPYC), summing to 29 s.", "Its runs, timed or not, include those on the perfect crystal, and the semilocal search for the defect's structures."]}}